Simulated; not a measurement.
{"formula": "Ho3Ni6Si2", "space_group": "Im-3m", "property": "electric field gradients and quadrupole couplings", "method": {"name": "r²SCAN", "program": "our DFT code", "known_error": "In our tests on 74 crystals, 83 quadrupole couplings of various elements lay typically 10% from the measured ones, and within 25% four times in five, though small ones can be far off."}, "notes": ["The gradients are for atoms at rest. Vzz is the tensor's principal value of largest size. A coupling is the size of eQVzz/h, for the isotope's tabulated quadrupole moment Q (Stone, IAEA, INDC(NDS)-0833, 2021).", "The gradient at Ni is less sure than the known error says. In our repeats of gradients over 0.3 × 10²¹ V/m² that passed our other checks, our DFT code's and VASP's sizes differed by over a quarter at 17 of 48 sites of Ni and 12 of 44 of Ir, against 4% of all others.", "In our tests on five metals of lanthanides with 4f in the core, each relaxed in both codes, our DFT code's and VASP's gradients at atoms other than the lanthanide and Pt differed by up to a quarter, and small ones and their asymmetries by more.", "Any hyperfine field from the 4f moments of Ho is left out.", "The remaining notes are on the crystal's structure and ground state.", "Ho is calculated as trivalent, with its 4f electrons held in the core, so their moment and levels are left out. Its PAW file is pslibrary's, regenerated with an added f projector that was set by agreement with VASP."], "caution": "Some of these results are doubtful; see the notes after them.", "values": {"sites": {"Ho": {"Vzz_1e21_V_per_m2": null}, "Ni": {"Vzz_1e21_V_per_m2": 1.93, "asymmetry": 0.35, "Vzz_axis": "along ⟨100⟩", "isotope": "61Ni", "quadrupole_coupling_size_MHz": 7.58, "highest_NQR_line_MHz": 3.86}, "Si": {"Vzz_1e21_V_per_m2": -0.39, "asymmetry": 0.0}}}, "structure": {"cell": {"a": 8.674}, "sites": [["Ho", "12e", 0.2873, 0, 0], ["Ni", "24h", 0, 0.3302, 0.3302], ["Si", "8c", 0.25, 0.25, 0.25]], "relaxed_in": "r²SCAN", "starting_structure": "a calculated one from the Materials Project"}, "ground_state": {"method": "r²SCAN", "program": "our DFT code", "energy_above_hull_meV_per_atom": 0, "magnetic_order_without_4f_moments": "none"}, "notes_on_the_results": {"notes": ["In 10²¹ V/m², Vzz comes out as +13.5 (asymmetry 0.00) at Ho. That isn't given as a value, since the 4f electrons are frozen as a round shell, which leaves out their own gradient.", "By Löwdin's projections, Ni's d orbitals hold 8.87 electrons, and dxy + dx²−y² − (dxz + dyz)/2 − dz² is +0.12, with z along the axis of Vzz. These counts move charge from anions to cations, so they compare only between sites with like neighbours, and to about 0.03 electron. A positive imbalance makes Vzz more positive, but uneven p orbitals, which aren't counted, often outweigh it.", "At Si, a coarser mesh of k-points may change the gradient by up to a quarter, or by 0.04 × 10²¹ V/m² where it is small."]}, "run_times": {"this_property": ["Our DFT code, r²SCAN single point with electric field gradients (22 atoms, 9×9×9 k-mesh): 16 s on 16 vCPUs (AMD EPYC).", "Our DFT code, r²SCAN single point with electric field gradients (22 atoms, 7×7×7 k-mesh): 29 s on 4 vCPUs (AMD EPYC).", "Our DFT code, r²SCAN single point (22 atoms, 7×7×7 k-mesh): 42 s on 4 vCPUs (AMD EPYC).", "Together these used 9.0 vCPU-minutes."]}}